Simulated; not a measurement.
{"formula": "BiCl3", "space_group": "P-31m", "property": "orbital make-up of the electronic states", "method": {"name": "r²SCAN+rVV10, with Löwdin's projections of the states", "program": "our DFT code", "known_error": "In our tests on 61 crystals, our DFT code and VASP agreed within 0.05 eV on a centre and 1 point on a share nine times in ten, but another choice of orbitals often changes a share by 10 to 60% of itself, and typically moves a centre by 0.1 eV, or by 0.3 for an early metal's d and 0.7 for a metal's p."}, "notes": ["Our DFT code projects the states on free atoms' orbitals, made orthogonal by Löwdin's method, and our own script averages over energy, so counts and shares are approximate.", "A shell's centre is the mean energy of the middle 80% of its filled states, over all its element's atoms, and its marks are the means around their 10% and 90% points. Its count includes its share of the bonds, so a formally empty shell has one too.", "Energies are from the valence-band top, and states are counted down to −17 eV. A shell may have gaps between its marks, so its centre is a mean and needn't be a level. Weight in a distant band can pull a mark far out, and the centre too.", "The shares of the highest filled and the lowest empty state are means over any states that are degenerate with them. Those within 0.3 eV can differ, since a flatter band nearby can outweigh that state.", "The rest of the states lies in shells that aren't named, such as most elements' outer s, or in no orbital, as between the atoms.", "These states are calculated without spin–orbit coupling, which would split Bi 6p.", "The remaining notes are on the crystal's structure and ground state.", "Without spin–orbit coupling, the gap in r²SCAN+rVV10 of a compound of Pb, Bi or Po can be far wider than the real one, as it is in PbTe and Bi₂Te₃.", "With spin–orbit coupling a gap in r²SCAN+rVV10 is usually too narrow, so it needn't be nearer the real one than the gap without."], "caution": "The crystal's structure or ground state is in some doubt; see the notes after the results.", "structure": {"cell": {"a": 6.895, "c": 6.009}, "sites": [["Bi", "2c", "1/3", "2/3", 0], ["Cl", "6k", 0.3447, 0, 0.2541]], "relaxed_in": "r²SCAN+rVV10", "starting_structure": "a calculated one from the Open Quantum Materials Database"}, "values": {"filled_shells": {"Bi 6s": {"electrons_per_atom": 2.0, "centre_eV": -8.81, "lower_mark_eV": -12.8, "upper_mark_eV": -1.3}, "Bi 6p": {"electrons_per_atom": 1.8, "centre_eV": null, "lower_mark_eV": null, "upper_mark_eV": -2.5}, "Cl 3p": {"electrons_per_atom": 5.4, "centre_eV": -1.74, "lower_mark_eV": -3.5, "upper_mark_eV": -0.5}}, "shares_within_0.3_eV_of_the_valence_band_top_percent": {"Cl 3p": 84, "Bi 6s": 15, "the rest": 1}, "shares_within_0.3_eV_of_the_conduction_band_bottom_percent": {"Bi 6p": 71, "Cl 3p": 18, "the rest": 11}, "shares_of_the_highest_filled_state_percent": {"Cl 3p": 84, "Bi 6s": 16}, "shares_of_the_lowest_empty_state_percent": {"Bi 6p": 72, "Cl 3p": 16, "the rest": 13}}, "ground_state": {"method": "r²SCAN+rVV10", "program": "our DFT code", "energy_above_hull_meV_per_atom": 33, "magnetic_order": "none"}, "notes_on_the_results": {"notes": ["Part of Bi 6p lies far down, among the s bands, which pull its lower mark down to −14.2 eV, and can pull its centre too, which comes out at −4.61 eV, so neither is given as a value.", "The remaining notes are on the crystal's structure and ground state.", "The crystal lies 33 meV per atom above another structure of this formula, one from our own calculations in space group Cmc2_1.", "Another structure of this formula, one from the Materials Project in space group Pnma, lies 23 meV per atom below the crystal."]}, "run_times": {"this_property": ["Our DFT code, r²SCAN+rVV10 single point with density of states (8 atoms, 100 k-points, 900-point k-mesh for the density of states): 16 s on 16 vCPUs (Intel Xeon)."]}}